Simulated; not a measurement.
{"material": "amorphous SiO₂/largely crystalline HfO₂ with an oxide layer of 75% Mo and 25% Gd", "family": "dipole layers between amorphous silica and largely crystalline hafnia", "design": {"dopant": "Mo", "codopant": "Gd", "share": 25}, "added_cations_1e14_per_cm2": {"Gd": 1.81, "Mo": 5.44}, "method": "Learned potentials made this structure. NEP89 quenched the two films, and PET-MAD relaxed them, and then, with every mass set to 25 u, melted the middle of the stack at 5000 K, held it at 3200 K for 4.5 ps, cooled it to 1400 K in 9 ps and then to 100 K, and relaxed it. r²SCAN in VASP at 420 eV (PAW, Γ point, dipole correction) then relaxed it for up to 12 steps, towards 0.12 eV/Å. Atoms tagged 0 stayed where the potentials put them, and those tagged 2 moved as one body. A threshold shift is the vacuum step of a blank, which is the same stack with a layer of HfO₂, less this stack's. The learned potential is poor for open 4f shells, so it melted Y in place of Gd, and only the DFT relaxation tells the two apart. There Gd is trivalent, with its 4f electrons held in the core, so their levels are left out of the gap. Our DFT code has no PAW file of Eu, Gd or Yb with 4f in the core, so VASP calculated these cells. The undoped ones are our DFT code's.", "check_against_measurements": "This method missed its check: for six elements, differences between mean shifts were 0.32 V off, where 0.25 was allowed and predicting no change gives 0.44. That supports a large change's direction, and not its size. The other quantities are unchecked. Measured with Gd alone, in other stacks: about −0.35 V from a cap of unknown dose, though +0.11 V without the gate's silicon overlayer (Caraveo-Frescas et al., Applied Physics Letters, 2012). No measured shift was compared for Mo.", "limits": "There is no silicon channel, gate metal or fixed charge, and the layer was put at the interface by hand. The potentials have no explicit long-range electrostatics. PET-MAD's energies favour large dipoles more than r²SCAN's do, so it probably exaggerates differences between layers. The slab's free faces can set its gap. The melt's height is fixed by an assumed volume for each oxide, which the added thickness mostly repeats.", "note": "This is one small glass. Its step scatters from glass to glass by 0.6 to 1.2 V, depending on the layer, so only the mean of many is a prediction. A state's shares are of its weight inside VASP's PAW spheres, and another division would give other shares.", "zero_of_the_shifts": "The blank only adds HfO₂ to HfO₂, which should shift nothing, yet its vacuum step lies 0.26 ± 0.05 V from that of the stack with no layer, for an unknown cause. So the zero of these shifts is unsure by about that much, and those from the blank were mostly more negative than the measured ones.", "threshold_shift_of_all_cells_V": {"mean": -0.372, "standard_error": 0.076, "cells": 127, "mean_from_the_stack_with_no_layer": -0.111}, "r2SCAN": {"vacuum_step_hafnia_less_silica_eV": -1.799, "slab_gap_eV": 2.625, "highest_filled_state_shares": {"O": 0.91, "Si": 0.0, "Hf": 0.08, "Mo": 0.0, "Gd": 0.0}, "lowest_empty_state_shares": {"O": 0.22, "Si": 0.0, "Hf": 0.08, "Mo": 0.7, "Gd": 0.0}, "threshold_shift_V": 0.708, "largest_force_left_eV_per_angstrom": 0.436, "dopants": {"Gd": {"effective_coordination_number": 6.31, "oxygen_bond_angstrom": 2.322, "share_of_its_oxygens_on_Si": 0.0, "share_of_its_oxygens_on_Hf": 0.54}, "Mo": {"effective_coordination_number": 4.14, "oxygen_bond_angstrom": 1.807, "share_of_its_oxygens_on_Si": 0.08, "share_of_its_oxygens_on_Hf": 0.46}}, "Si_O_Si_bridges": 47, "oxygens_on_one_Si": 2, "O_O_bonds": 0}, "structure_from_the_learned_potentials": {"cell_angstrom": [10.5, 10.5, 31.0], "elements": "O O O Si O O Si Si O O O O O O Si O O Si Si O O O Si O O Si Si Si Si O O O Si Si O O O O O O O O O Si O Si O O O O O O Si Si Si O Si O Si O Si O O Si O Si Si O O O O O O O Hf Hf O O O Hf O O O Hf O Hf Hf O O O O Hf O Hf O O Hf O Hf O Hf O O Hf O Hf O O O O O O Hf O O O O Hf Hf Hf O O O O O Hf O Hf O O O Hf Hf Hf O O Hf O Hf O O O O O Mo Mo O O O O Gd Mo O O O O Gd O O O O O O Mo O O O Mo O O Mo O O", "tags": "01010100010011000111100111110000001010000111001100110011100000001111001121211112211112222111111121111222212212222111221122211112121121122122112111111111111111111111111111111", "positions_angstrom": [[1.491, 1.993, 9.081], [2.589, 3.81, 10.688], [9.067, 2.102, 5.576], [4.591, 9.258, 13.283], [9.126, 8.83, 7.733], [2.571, 5.78, 12.464], [10.117, 4.784, 8.457], [3.852, 3.66, 6.744], [1.049, 8.034, 7.8], [4.26, 9.272, 10.452], [8.272, 7.332, 5.733], [5.706, 0.946, 8.302], [7.565, 2.104, 10.0], [0.225, 10.183, 9.136], [5.2, 6.271, 7.359], [8.322, 10.027, 5.538], [3.523, 3.583, 8.304], [0.779, 0.864, 10.046], [2.113, 4.281, 12.138], [0.519, 4.206, 12.372], [8.676, 8.772, 11.976], [2.605, 4.09, 5.832], [10.39, 8.672, 8.736], [1.899, 0.154, 11.007], [9.228, 6.164, 11.971], [8.542, 1.977, 11.3], [7.418, 9.816, 11.773], [9.677, 4.651, 11.602], [1.323, 4.971, 6.207], [8.034, 4.657, 5.929], [4.728, 7.453, 6.353], [4.507, 6.543, 8.806], [7.152, 0.854, 9.054], [3.943, 8.838, 6.649], [2.599, 7.355, 10.391], [4.949, 4.838, 6.655], [10.06, 4.668, 10.029], [9.481, 3.463, 7.753], [6.614, 1.457, 5.857], [8.233, 0.871, 7.834], [0.058, 4.29, 5.467], [7.158, 10.07, 10.133], [1.37, 4.658, 15.341], [3.806, 7.954, 9.501], [1.112, 4.947, 7.835], [1.286, 8.006, 6.187], [10.063, 1.532, 10.884], [3.86, 1.546, 10.211], [4.82, 10.1, 6.222], [6.773, 6.34, 7.62], [8.599, 3.48, 11.923], [10.06, 7.753, 10.005], [9.26, 3.594, 6.136], [5.319, 1.043, 6.712], [2.905, 2.72, 9.536], [3.523, 8.115, 12.773], [3.542, 0.153, 11.037], [9.29, 6.03, 7.818], [9.034, 8.709, 6.108], [0.013, 8.662, 5.459], [8.076, 6.075, 6.736], [2.578, 8.879, 5.799], [1.52, 6.485, 5.71], [8.101, 0.973, 6.212], [6.145, 9.246, 12.665], [2.348, 7.316, 12.012], [9.801, 7.655, 11.605], [0.799, 7.796, 12.286], [3.565, 8.89, 8.228], [4.25, 2.17, 6.316], [4.005, 0.152, 12.611], [7.914, 0.814, 12.269], [6.956, 5.446, 24.834], [5.064, 7.255, 20.785], [4.244, 5.683, 24.934], [9.623, 5.481, 17.842], [1.844, 8.825, 15.764], [2.532, 3.811, 21.536], [7.598, 4.211, 21.705], [4.361, 1.78, 24.974], [8.268, 0.332, 24.976], [2.47, 1.065, 21.548], [7.098, 0.307, 17.802], [9.466, 8.778, 21.156], [8.337, 4.913, 19.339], [7.026, 7.374, 24.148], [1.462, 3.639, 23.365], [5.323, 7.396, 25.367], [0.042, 3.564, 24.954], [0.286, 10.326, 21.514], [5.608, 5.679, 16.362], [1.314, 3.774, 19.7], [7.744, 6.692, 17.517], [1.805, 10.401, 19.891], [8.349, 1.412, 22.608], [2.846, 5.541, 19.391], [9.619, 9.154, 24.769], [0.082, 5.152, 22.961], [4.109, 5.425, 21.12], [5.146, 7.935, 17.571], [9.671, 1.604, 21.055], [8.085, 8.132, 25.541], [8.371, 6.256, 23.003], [9.234, 5.183, 24.528], [5.751, 2.03, 23.541], [3.993, 2.026, 20.684], [2.775, 2.19, 23.892], [4.954, 5.47, 23.119], [0.36, 1.95, 22.854], [2.39, 5.096, 24.371], [3.039, 0.072, 25.133], [8.543, 9.087, 23.059], [6.446, 3.952, 23.386], [8.525, 10.346, 20.253], [0.267, 5.671, 19.69], [5.583, 5.312, 19.354], [10.318, 6.843, 25.014], [4.234, 9.01, 24.604], [6.546, 7.176, 19.163], [4.607, 9.246, 21.173], [4.692, 3.731, 25.448], [5.552, 0.091, 25.094], [8.079, 3.37, 24.432], [1.149, 1.88, 15.503], [0.162, 7.261, 21.649], [9.254, 5.492, 21.224], [2.548, 6.473, 21.887], [9.446, 1.875, 24.311], [3.166, 2.947, 19.118], [0.266, 0.426, 24.921], [3.456, 9.56, 22.87], [6.817, 3.661, 19.841], [6.888, 0.19, 23.468], [1.68, 7.159, 20.065], [8.926, 4.925, 16.086], [2.937, 7.424, 24.83], [1.748, 0.294, 23.4], [3.872, 0.15, 19.738], [1.354, 6.901, 23.622], [5.859, 8.844, 23.201], [10.183, 3.597, 20.979], [5.21, 3.619, 21.32], [0.896, 8.87, 23.737], [0.622, 1.704, 19.552], [3.721, 8.075, 16.508], [6.905, 2.595, 16.032], [7.37, 6.923, 14.563], [6.297, 3.398, 17.588], [9.833, 9.803, 16.736], [1.496, 0.02, 17.861], [10.437, 1.592, 17.312], [0.74, 8.873, 17.159], [0.374, 8.737, 19.406], [6.261, 9.17, 19.67], [3.35, 6.47, 16.094], [2.602, 8.157, 18.044], [4.191, 4.592, 17.672], [4.472, 8.996, 14.934], [2.734, 3.246, 13.246], [8.156, 2.105, 19.689], [5.727, 1.902, 19.475], [8.193, 7.302, 20.398], [8.561, 2.021, 16.255], [7.275, 5.782, 15.794], [5.9, 1.391, 15.413], [5.832, 0.393, 21.539], [3.623, 3.219, 16.075], [2.196, 3.226, 15.031], [6.877, 4.004, 14.888], [0.164, 7.132, 17.3], [6.89, 0.447, 19.462], [2.655, 8.751, 20.693], [0.328, 3.788, 17.898]]}, "structure_after_r2SCAN": {"cell_angstrom": [10.5, 10.5, 31.0], "elements": "O O O Si O O Si Si O O O O O O Si O O Si Si O O O Si O O Si Si Si Si O O O Si Si O O O O O O O O O Si O Si O O O O O O Si Si Si O Si O Si O Si O O Si O Si Si O O O O O O O Hf Hf O O O Hf O O O Hf O Hf Hf O O O O Hf O Hf O O Hf O Hf O Hf O O Hf O Hf O O O O O O Hf O O O O Hf Hf Hf O O O O O Hf O Hf O O O Hf Hf Hf O O Hf O Hf O O O O O Mo Mo O O O O Gd Mo O O O O Gd O O O O O O Mo O O O Mo O O Mo O O", "tags": "01010100010011000111100111110000001010000111001100110011100000001111001121211112211112222111111121111222212212222111221122211112121121122122112111111111111111111111111111111", "positions_angstrom": [[1.491, 1.993, 9.081], [2.584, 3.865, 10.627], [9.067, 2.102, 5.576], [4.72, 9.341, 13.15], [9.126, 8.83, 7.733], [2.648, 5.866, 12.408], [10.117, 4.784, 8.457], [3.852, 3.66, 6.744], [1.049, 8.034, 7.8], [4.318, 9.3, 10.428], [8.272, 7.332, 5.733], [5.706, 0.946, 8.302], [7.574, 2.106, 10.005], [0.228, 10.174, 9.156], [5.2, 6.271, 7.359], [8.322, 10.027, 5.538], [3.523, 3.583, 8.304], [0.802, 0.858, 10.047], [2.205, 4.363, 12.088], [0.622, 4.226, 12.369], [8.767, 8.797, 11.892], [2.605, 4.09, 5.832], [10.39, 8.672, 8.736], [1.952, 0.168, 10.993], [9.319, 6.163, 11.986], [8.577, 1.981, 11.29], [7.51, 9.813, 11.699], [9.752, 4.643, 11.616], [1.323, 4.971, 6.207], [8.034, 4.657, 5.929], [4.728, 7.453, 6.353], [4.507, 6.543, 8.806], [7.152, 0.854, 9.054], [3.943, 8.838, 6.649], [2.625, 7.44, 10.406], [4.949, 4.838, 6.655], [10.079, 4.654, 10.031], [9.481, 3.463, 7.753], [6.614, 1.457, 5.857], [8.233, 0.871, 7.834], [0.058, 4.29, 5.467], [7.215, 10.058, 10.079], [1.923, 5.103, 15.154], [3.838, 7.967, 9.494], [1.112, 4.947, 7.835], [1.286, 8.006, 6.187], [10.093, 1.531, 10.88], [3.881, 1.589, 10.169], [4.82, 10.1, 6.222], [6.773, 6.34, 7.62], [8.677, 3.469, 11.943], [10.124, 7.713, 9.992], [9.26, 3.594, 6.136], [5.319, 1.043, 6.712], [2.896, 2.741, 9.52], [3.563, 8.22, 12.812], [3.593, 0.193, 10.98], [9.29, 6.03, 7.818], [9.034, 8.709, 6.108], [0.013, 8.662, 5.459], [8.076, 6.075, 6.736], [2.578, 8.879, 5.799], [1.52, 6.485, 5.71], [8.101, 0.973, 6.212], [6.229, 9.202, 12.509], [2.397, 7.41, 12.025], [9.873, 7.655, 11.595], [0.848, 7.86, 12.302], [3.565, 8.89, 8.228], [4.25, 2.17, 6.316], [4.134, 0.241, 12.526], [7.957, 0.802, 12.237], [7.761, 6.225, 24.597], [5.808, 8.021, 20.577], [5.049, 6.462, 24.697], [10.34, 6.17, 17.644], [2.484, 9.453, 15.713], [3.316, 4.572, 21.311], [8.39, 4.975, 21.481], [5.166, 2.56, 24.736], [9.073, 1.111, 24.739], [3.271, 1.842, 21.336], [7.858, 1.092, 17.587], [10.237, 9.536, 20.923], [9.098, 5.694, 19.15], [7.831, 8.153, 23.911], [2.267, 4.418, 23.128], [6.128, 8.175, 25.13], [0.847, 4.343, 24.716], [1.062, 11.103, 21.304], [6.225, 6.509, 15.87], [2.089, 4.551, 19.492], [8.349, 7.425, 17.314], [2.571, 11.16, 19.718], [9.144, 2.189, 22.382], [3.608, 6.274, 19.216], [10.424, 9.933, 24.532], [0.88, 5.922, 22.728], [4.889, 6.168, 20.903], [5.655, 8.402, 17.509], [10.462, 2.394, 20.847], [8.89, 8.911, 25.304], [9.176, 7.035, 22.766], [10.04, 5.962, 24.291], [6.556, 2.809, 23.304], [4.776, 2.796, 20.443], [3.58, 2.969, 23.655], [5.76, 6.25, 22.882], [1.158, 2.74, 22.62], [3.195, 5.875, 24.134], [3.844, 0.852, 24.896], [9.348, 9.866, 22.822], [7.251, 4.731, 23.149], [9.333, 11.132, 20.002], [1.034, 6.445, 19.477], [6.354, 6.043, 19.179], [11.123, 7.622, 24.777], [5.039, 9.789, 24.366], [7.274, 7.918, 18.988], [5.37, 10.006, 20.932], [5.497, 4.51, 25.211], [6.357, 0.87, 24.857], [8.884, 4.15, 24.195], [1.836, 2.36, 15.576], [0.931, 8.041, 21.453], [10.042, 6.27, 21.012], [3.336, 7.228, 21.676], [10.251, 2.654, 24.073], [3.934, 3.697, 18.902], [1.072, 1.205, 24.684], [4.276, 10.359, 22.637], [7.609, 4.43, 19.629], [7.693, 0.97, 23.231], [2.453, 7.899, 19.877], [9.528, 5.568, 15.976], [3.742, 8.203, 24.592], [2.553, 1.073, 23.163], [4.632, 0.912, 19.529], [2.159, 7.68, 23.385], [6.664, 9.624, 22.963], [10.959, 4.381, 20.76], [5.99, 4.368, 21.113], [1.701, 9.649, 23.5], [1.436, 2.483, 19.41], [4.222, 8.515, 16.433], [7.681, 3.438, 15.718], [8.296, 7.751, 14.414], [7.131, 4.246, 17.312], [10.416, 10.536, 16.646], [2.137, 0.723, 17.739], [10.97, 2.289, 17.267], [1.323, 9.611, 17.08], [1.079, 9.473, 19.241], [7.02, 9.924, 19.402], [3.742, 6.895, 16.146], [3.148, 8.768, 17.967], [4.961, 5.307, 17.433], [4.879, 9.237, 14.792], [3.021, 3.413, 13.138], [8.981, 2.884, 19.408], [6.526, 2.698, 19.239], [8.956, 8.078, 20.189], [9.296, 2.739, 15.884], [7.966, 6.576, 15.572], [6.629, 2.247, 15.151], [6.654, 1.142, 21.259], [4.342, 3.859, 15.869], [2.821, 3.685, 14.97], [7.61, 4.819, 14.544], [0.698, 7.887, 17.123], [7.67, 1.208, 19.257], [3.416, 9.513, 20.496], [1.027, 4.515, 17.745]]}, "run_times": ["melt and quench of 2 cells with the learned potential PET-MAD, 64 runs (173 atoms): 2,677 to 6,083 s each on 4 vCPUs (AMD EPYC, Intel Xeon).", "r²SCAN relaxation in VASP, 128 runs (173 atoms): 1,698 to 10,120 s each on 16 vCPUs (AMD EPYC, Intel Xeon).", "HSE06 single point in VASP, 4 runs (173 atoms): 1,449 to 2,208 s each on 16 vCPUs (AMD EPYC, Intel Xeon)."]}